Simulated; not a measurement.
{"material": "monolayer SnO on Rh(110)", "family": "contacts to monolayer semiconductors", "design": {"channel": "SnO", "contact": "Rh", "face": "(110)"}, "system": "monolayer SnO on Rh(110)", "channel": "SnO", "contact": "Rh", "contact_structure": "fcc", "contact_face": "(110)", "method": "One unstrained sheet on a slab of the contact, relaxed in r²SCAN+rVV10 by our DFT code, with 0.1 eV of Gaussian smearing, from a structure that the learned potential PET-MAD had chosen and relaxed. The Fermi level and the electrostatic potential are from r²SCAN+rVV10 single points in our DFT code. The work of separation is from r²SCAN+rVV10 single points on the whole and its two parts, in our DFT code. The free sheet's HSE06 band edges, from our DFT code, with corrections for spin–orbit coupling and the k-mesh from r²SCAN+rVV10 in VASP 6.6.1 (our patched build), are placed by the electrostatic potential at the sheet's innermost atoms. The values are the cells' weighted mean. The sheet can shift the work function even of this contact's underside, so that is taken from a single point on each bare slab, with the contact's atoms left in place, in r²SCAN+rVV10 in our DFT code. The change in the vacuum level is counted from that bare underside too, so it includes any change that the sheet makes by moving the contact's top atoms.", "check_against_measurements": {"summary": "Against published spectra of 18 monolayers on clean conductors (such as those of Bruix et al.), hole barriers were 0.20 eV off (root mean square, and 0.64 at worst), and the change from one channel to another 0.13 eV off, while three monolayer transistors' electron barriers (Xing et al. and Liu et al.) were 0.16 to 0.63 eV under the calculated ones. The change from one contact to another is much less sure: in those spectra it was 0.23 eV off, no better than predicting no change (0.20), and in devices, mostly of thicker flakes that were calculated as one sheet, it was 0.34 eV off against 0.42, a gain that rests on one laboratory's series, with only 5 of 14 large calculated changes measured at half their size or more. One more measured contact gave no result, as its relaxation didn't settle. A later comparison, with one spectrum each of MoSSe, WSSe, PtTe₂, phosphorene, arsenene and PbI₂ (such as that of Sakano et al.), was worse: their hole barriers were 0.38 eV off (0.73 for phosphorene), and a change of channel 0.41 eV, against 0.73 for predicting none. Beyond those, only the dichalcogenides of Mo and W, PtSe₂, InSe and GaSe were compared. The other properties, the metallic compounds and most of the other contacts weren't.", "properties": {"electron barrier": {"bar": "missed, with an error of 0.23 eV in a change of contact in spectra, against 0.20 for predicting no change, though it met the bar in devices and, over all the spectra, for a change of channel", "least_change_taken_as_resolved": "0.45 eV"}, "hole barrier": {"bar": "missed, with an error of 0.23 eV in a change of contact in spectra, against 0.20 for predicting no change, though it met the bar in devices and, over all the spectra, for a change of channel", "least_change_taken_as_resolved": "0.45 eV"}}, "failed": {"a barrier's change between two contacts, against spectra": "an error in a change of 0.23 eV, against a bar of 0.40 and 0.20 for predicting no change, though it beat that against devices"}}, "limits": "This is an ideal, clean and static contact to an undoped sheet, unlike a metal that is evaporated straight onto one. The free sheet's edges are moved rigidly, which leaves out the contact's screening of the gap and the mixing of their states. Barriers read from transistors can be far lower. Only pure Fe, Co and Ni have spin, and no charge density wave is looked for, though a contact's free top layer can relax into one. A thin slab's work function and the change in its vacuum level swing with its thickness, and the sheet can settle differently on each slab. Here the two slabs' changes are 0.24 eV apart (5.1% of the work function).", "caution": "Some of these results are doubtful; see the notes after them.", "definitions": "The electron barrier is the sheet's conduction edge less the Fermi level, and the hole barrier the Fermi level less its valence edge. The spacing is between the two facing planes of atoms. The work of separation parts the two without letting either relax.", "free_sheet": {"structure": "litharge type", "lattice_A": [3.755, 3.755], "ionisation_energy_eV": 6.131, "electron_affinity_eV": 2.143}, "values": {"electron_barrier_eV": 2.327, "hole_barrier_eV": 1.662, "work_function_of_slab_underside_eV": 4.63, "vacuum_level_change_on_adding_sheet_eV": -0.045, "rigid_work_of_separation_J_per_m2": 2.317, "spacing_between_outer_planes_A": 1.801}, "cells": [{"contact_thickness": "6 planes", "contact_strains": [0.0015, -0.0086], "area_A2": 70.5, "weight": 0.5, "values": {"electron_barrier_eV": 2.349, "hole_barrier_eV": 1.64, "work_function_of_slab_underside_eV": 4.525, "vacuum_level_change_on_adding_sheet_eV": 0.074, "rigid_work_of_separation_J_per_m2": 2.266, "spacing_between_outer_planes_A": 1.818}, "largest_force_eV_per_A": 0.012, "structure_from_learned_potential": {"cell_A": [[3.755, 0.0, 0.0], [0.0, 18.774, 0.0], [0.0, 0.0, 24.824]], "symbols": ["Sn", "Sn", "O", "O", "Sn", "Sn", "O", "O", "Sn", "Sn", "O", "O", "Sn", "Sn", "O", "O", "Sn", "Sn", "O", "O", "Rh", "Rh", "Rh", "Rh", "Rh", "Rh", "Rh", "Rh", "Rh", "Rh", "Rh", "Rh", "Rh", "Rh", "Rh", "Rh", "Rh", "Rh", "Rh", "Rh", "Rh", "Rh", "Rh", "Rh", "Rh", "Rh", "Rh", "Rh", "Rh", "Rh", "Rh", "Rh", "Rh", "Rh", "Rh", "Rh", "Rh", "Rh", "Rh", "Rh", "Rh", "Rh"], "positions_A": [[3.76, 0.244, 17.714], [5.634, 2.186, 15.42], [3.76, 2.15, 16.671], [5.636, 0.278, 16.462], [3.76, 4.022, 17.824], [5.632, 5.861, 15.42], [3.761, 5.896, 16.674], [5.636, 4.024, 16.621], [3.761, 7.801, 17.716], [5.635, 9.645, 15.299], [3.761, 9.64, 16.539], [5.638, 7.768, 16.464], [3.761, 11.487, 17.743], [5.632, 13.408, 15.438], [3.762, 13.406, 16.697], [5.637, 11.521, 16.526], [3.76, 15.325, 17.745], [5.633, 17.17, 15.302], [3.759, 17.175, 16.544], [5.636, 15.294, 16.528], [0.002, 0.002, 13.575], [-0.0, 2.674, 13.573], [-0.001, 5.372, 13.575], [0.0, 8.046, 13.576], [-0.0, 10.746, 13.568], [-0.001, 13.411, 13.563], [0.001, 16.076, 13.57], [1.877, 17.432, 12.242], [1.878, 1.346, 12.248], [1.878, 4.024, 12.262], [1.877, 6.7, 12.247], [1.876, 9.388, 12.242], [1.878, 12.078, 12.25], [1.878, 14.744, 12.249], [0.0, 16.092, 10.931], [0.0, 18.774, 10.931], [0.0, 2.682, 10.931], [0.0, 5.364, 10.931], [0.0, 8.046, 10.931], [0.0, 10.728, 10.931], [0.0, 13.41, 10.931], [1.877, 14.751, 9.573], [1.877, 17.433, 9.573], [1.877, 1.341, 9.573], [1.877, 4.023, 9.573], [1.877, 6.705, 9.573], [1.877, 9.387, 9.573], [1.877, 12.069, 9.573], [0.0, 13.41, 8.212], [0.0, 16.092, 8.212], [0.0, 0.0, 8.212], [0.0, 2.682, 8.212], [0.0, 5.364, 8.212], [0.0, 8.046, 8.212], [0.0, 10.728, 8.212], [1.877, 12.069, 7.0], [1.877, 14.751, 7.0], [1.877, 17.433, 7.0], [1.877, 1.341, 7.0], [1.877, 4.023, 7.0], [1.877, 6.705, 7.0], [1.877, 9.387, 7.0]]}, "structure_after_dft": {"cell_A": [[3.755, 0.0, 0.0], [0.0, 18.774, 0.0], [0.0, 0.0, 24.824]], "symbols": ["Sn", "Sn", "O", "O", "Sn", "Sn", "O", "O", "Sn", "Sn", "O", "O", "Sn", "Sn", "O", "O", "Sn", "Sn", "O", "O", "Rh", "Rh", "Rh", "Rh", "Rh", "Rh", "Rh", "Rh", "Rh", "Rh", "Rh", "Rh", "Rh", "Rh", "Rh", "Rh", "Rh", "Rh", "Rh", "Rh", "Rh", "Rh", "Rh", "Rh", "Rh", "Rh", "Rh", "Rh", "Rh", "Rh", "Rh", "Rh", "Rh", "Rh", "Rh", "Rh", "Rh", "Rh", "Rh", "Rh", "Rh", "Rh"], "positions_A": [[3.756, 0.232, 17.69], [5.633, 2.187, 15.409], [3.756, 2.142, 16.68], [5.634, 0.264, 16.426], [3.756, 4.014, 17.819], [5.633, 5.843, 15.412], [3.756, 5.887, 16.683], [5.634, 4.015, 16.614], [3.756, 7.799, 17.69], [5.633, 9.648, 15.276], [3.756, 9.64, 16.522], [5.634, 7.766, 16.429], [3.756, 11.481, 17.729], [5.633, 13.403, 15.436], [3.756, 13.402, 16.712], [5.634, 11.514, 16.51], [3.756, 15.322, 17.732], [5.633, 17.154, 15.28], [3.756, 17.164, 16.526], [5.634, 15.29, 16.514], [0.0, -0.005, 13.544], [0.0, 2.663, 13.549], [0.0, 5.383, 13.549], [0.0, 8.051, 13.544], [0.0, 10.726, 13.543], [0.0, 13.41, 13.538], [0.0, 16.095, 13.544], [1.878, 17.435, 12.264], [1.878, 1.341, 12.27], [1.878, 4.023, 12.282], [1.878, 6.705, 12.27], [1.878, 9.385, 12.264], [1.878, 12.073, 12.273], [1.878, 14.748, 12.274], [0.0, 16.092, 10.916], [0.0, 18.774, 10.916], [0.0, 2.682, 10.916], [0.0, 5.364, 10.916], [0.0, 8.046, 10.916], [0.0, 10.728, 10.916], [0.0, 13.41, 10.916], [1.877, 14.751, 9.585], [1.877, 17.433, 9.585], [1.877, 1.341, 9.585], [1.877, 4.023, 9.585], [1.877, 6.705, 9.585], [1.877, 9.387, 9.585], [1.877, 12.069, 9.585], [0.0, 13.41, 8.222], [0.0, 16.092, 8.222], [0.0, 0.0, 8.222], [0.0, 2.682, 8.222], [0.0, 5.364, 8.222], [0.0, 8.046, 8.222], [0.0, 10.728, 8.222], [1.877, 12.069, 7.019], [1.877, 14.751, 7.019], [1.877, 17.433, 7.019], [1.877, 1.341, 7.019], [1.877, 4.023, 7.019], [1.877, 6.705, 7.019], [1.877, 9.387, 7.019]]}}, {"contact_thickness": "7 planes", "contact_strains": [0.0015, -0.0086], "area_A2": 70.5, "weight": 0.5, "values": {"electron_barrier_eV": 2.305, "hole_barrier_eV": 1.684, "work_function_of_slab_underside_eV": 4.734, "vacuum_level_change_on_adding_sheet_eV": -0.163, "rigid_work_of_separation_J_per_m2": 2.368, "spacing_between_outer_planes_A": 1.784}, "largest_force_eV_per_A": 0.021, "structure_from_learned_potential": {"cell_A": [[3.755, 0.0, 0.0], [0.0, 18.774, 0.0], [0.0, 0.0, 26.186]], "symbols": ["Sn", "Sn", "O", "O", "Sn", "Sn", "O", "O", "Sn", "Sn", "O", "O", "Sn", "Sn", "O", "O", "Sn", "Sn", "O", "O", "Rh", "Rh", "Rh", "Rh", "Rh", "Rh", "Rh", "Rh", "Rh", "Rh", "Rh", "Rh", "Rh", "Rh", "Rh", "Rh", "Rh", "Rh", "Rh", "Rh", "Rh", "Rh", "Rh", "Rh", "Rh", "Rh", "Rh", "Rh", "Rh", "Rh", "Rh", "Rh", "Rh", "Rh", "Rh", "Rh", "Rh", "Rh", "Rh", "Rh", "Rh", "Rh", "Rh", "Rh", "Rh", "Rh", "Rh", "Rh", "Rh"], "positions_A": [[3.758, 0.754, 19.103], [5.634, 2.677, 16.8], [3.758, 2.675, 18.059], [5.634, 0.789, 17.884], [3.756, 4.592, 19.107], [5.633, 6.439, 16.666], [3.756, 6.444, 17.911], [5.633, 4.561, 17.889], [3.758, 8.285, 19.08], [5.633, 10.226, 16.782], [3.756, 10.191, 18.035], [5.634, 8.32, 17.827], [3.755, 12.063, 19.186], [5.633, 13.904, 16.785], [3.756, 13.937, 18.038], [5.632, 12.065, 17.982], [3.759, 15.843, 19.079], [5.636, 17.686, 16.66], [3.758, 17.681, 17.904], [5.635, 15.808, 17.828], [-0.0, 0.018, 14.932], [0.001, 2.683, 14.924], [0.0, 5.348, 14.935], [0.002, 8.048, 14.942], [0.0, 10.721, 14.937], [0.001, 13.419, 14.938], [0.002, 16.093, 14.943], [1.877, 17.433, 13.612], [1.879, 1.35, 13.617], [1.879, 4.017, 13.617], [1.877, 6.705, 13.613], [1.879, 9.392, 13.617], [1.879, 12.071, 13.63], [1.879, 14.747, 13.616], [0.0, 16.092, 12.251], [0.0, 18.774, 12.251], [0.0, 2.682, 12.251], [0.0, 5.364, 12.251], [0.0, 8.046, 12.251], [0.0, 10.728, 12.251], [0.0, 13.41, 12.251], [1.877, 14.751, 10.949], [1.877, 17.433, 10.949], [1.877, 1.341, 10.949], [1.877, 4.023, 10.949], [1.877, 6.705, 10.949], [1.877, 9.387, 10.949], [1.877, 12.069, 10.949], [0.0, 13.41, 9.588], [0.0, 16.092, 9.588], [0.0, 0.0, 9.588], [0.0, 2.682, 9.588], [0.0, 5.364, 9.588], [0.0, 8.046, 9.588], [0.0, 10.728, 9.588], [1.877, 12.069, 8.223], [1.877, 14.751, 8.223], [1.877, 17.433, 8.223], [1.877, 1.341, 8.223], [1.877, 4.023, 8.223], [1.877, 6.705, 8.223], [1.877, 9.387, 8.223], [0.0, 10.728, 7.0], [0.0, 13.41, 7.0], [0.0, 16.092, 7.0], [0.0, 0.0, 7.0], [0.0, 2.682, 7.0], [0.0, 5.364, 7.0], [0.0, 8.046, 7.0]]}, "structure_after_dft": {"cell_A": [[3.755, 0.0, 0.0], [0.0, 18.774, 0.0], [0.0, 0.0, 26.186]], "symbols": ["Sn", "Sn", "O", "O", "Sn", "Sn", "O", "O", "Sn", "Sn", "O", "O", "Sn", "Sn", "O", "O", "Sn", "Sn", "O", "O", "Rh", "Rh", "Rh", "Rh", "Rh", "Rh", "Rh", "Rh", "Rh", "Rh", "Rh", "Rh", "Rh", "Rh", "Rh", "Rh", "Rh", "Rh", "Rh", "Rh", "Rh", "Rh", "Rh", "Rh", "Rh", "Rh", "Rh", "Rh", "Rh", "Rh", "Rh", "Rh", "Rh", "Rh", "Rh", "Rh", "Rh", "Rh", "Rh", "Rh", "Rh", "Rh", "Rh", "Rh", "Rh", "Rh", "Rh", "Rh", "Rh"], "positions_A": [[3.755, 0.752, 19.06], [5.632, 2.674, 16.772], [3.756, 2.672, 18.029], [5.633, 0.787, 17.846], [3.755, 4.592, 19.062], [5.632, 6.441, 16.618], [3.756, 6.44, 17.88], [5.633, 4.559, 17.849], [3.756, 8.281, 19.038], [5.632, 10.218, 16.744], [3.756, 10.187, 18.007], [5.633, 8.316, 17.789], [3.755, 12.059, 19.14], [5.632, 13.902, 16.746], [3.756, 13.932, 18.01], [5.633, 12.059, 17.936], [3.756, 15.839, 19.038], [5.632, 17.678, 16.615], [3.756, 17.679, 17.877], [5.633, 15.804, 17.79], [-0.001, 0.003, 14.918], [-0.001, 2.681, 14.894], [-0.001, 5.359, 14.917], [-0.002, 8.039, 14.928], [-0.001, 10.715, 14.912], [-0.001, 13.421, 14.911], [-0.002, 16.097, 14.927], [1.877, 17.429, 13.629], [1.877, 1.34, 13.627], [1.877, 4.023, 13.627], [1.877, 6.709, 13.629], [1.877, 9.38, 13.632], [1.877, 12.068, 13.634], [1.877, 14.757, 13.632], [0.0, 16.092, 12.244], [0.0, 18.774, 12.244], [0.0, 2.682, 12.244], [0.0, 5.364, 12.244], [0.0, 8.046, 12.244], [0.0, 10.728, 12.244], [0.0, 13.41, 12.244], [1.877, 14.751, 10.962], [1.877, 17.433, 10.962], [1.877, 1.341, 10.962], [1.877, 4.023, 10.962], [1.877, 6.705, 10.962], [1.877, 9.387, 10.962], [1.877, 12.069, 10.962], [0.0, 13.41, 9.603], [0.0, 16.092, 9.603], [0.0, 0.0, 9.603], [0.0, 2.682, 9.603], [0.0, 5.364, 9.603], [0.0, 8.046, 9.603], [0.0, 10.728, 9.603], [1.877, 12.069, 8.251], [1.877, 14.751, 8.251], [1.877, 17.433, 8.251], [1.877, 1.341, 8.251], [1.877, 4.023, 8.251], [1.877, 6.705, 8.251], [1.877, 9.387, 8.251], [0.0, 10.728, 7.032], [0.0, 13.41, 7.032], [0.0, 16.092, 7.032], [0.0, 0.0, 7.032], [0.0, 2.682, 7.032], [0.0, 5.364, 7.032], [0.0, 8.046, 7.032]]}}], "notes_on_the_results": {"notes": ["the sheet is bound by over 2 J/m², so mixed states probably fill its gap, and the barriers only say where the free sheet's edges would lie"]}, "run_times": ["starting structure from the learned potential PET-MAD, 2 runs (62 to 69 atoms): 41 to 77 s each on 16 vCPUs (AMD EPYC).", "r²SCAN+rVV10 relaxation in our DFT code, 2 runs (62 to 69 atoms): 260 to 516 s each on 16 vCPUs (AMD EPYC, Intel Xeon).", "r²SCAN+rVV10 single point in our DFT code (62 atoms): 327 s on 16 vCPUs (Intel Xeon).", "r²SCAN+rVV10 single points on the whole and its two parts in our DFT code, 2 runs (62 to 69 atoms): 211 to 719 s each on 16 vCPUs (AMD EPYC, Intel Xeon).", "r²SCAN+rVV10 single point in our DFT code (69 atoms): 104 s on 60 vCPUs (Intel Xeon).", "single point in r²SCAN+rVV10, in our DFT code, 2 runs (42 to 49 atoms): 96 to 99 s each on 8 vCPUs (AMD EPYC)."]}